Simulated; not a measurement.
{"formula": "Ag2I2Cl5", "space_group": "C2/m", "property": "optical response and colour of a metal", "method": {"name": "r²SCAN+rVV10", "program": "dft", "known_error": "In our tests on 21 metals, its reflectance near 633 nm missed the measured one by 4 percentage points in the median, but by 19 to 28 in copper, TiN and AuAl₂, and in an earlier test by 38 in VN."}, "notes": ["The spectrum is that of independent particles, without local fields or spin–orbit coupling. The free electrons' damping isn't calculated, but taken as 0.1 eV. The transitions between bands are smeared by 0.1 eV, and their lifetimes, which would smooth peaks and dips, are left out.", "A reflectance is a flat surface's at normal incidence, and the colour is that of its mirror reflection in daylight. They and ε are means over polarisations. The film is free-standing and has that mean ε, and the sunlight is AM1.5G. The sphere is far smaller than the wavelength, and a value for a range is a mean over photon energy. The dip is the lowest clear local minimum from 390 to 750 nm, and its place is only rough.", "The lowest plasmon is taken as the first energy at which ε₁ rises through zero with an ε₂ under 2, or under 5 if that zero is sharp. The strongest peak of energy loss can lie far higher."], "caution": "Some of these results are doubtful; see the notes after them.", "structure": {"cell": {"a": 14.93, "b": 5.074, "c": 10.058, "beta": 131.28}, "sites": [["Ag", "4i", 0.1331, 0, 0.3925], ["I", "4i", 0.1145, 0, 0.8698], ["Cl", "2a", 0, 0, 0], ["Cl", "4i", 0.1989, 0, 0.7311], ["Cl", "4i", 0.3576, 0, 0.5935]], "relaxed_in": "r²SCAN+rVV10", "starting_structure": "a calculated one from the Alexandria database"}, "values": {"unscreened_plasma_energy_of_free_electrons_eV": 1.68, "least_unscreened_plasma_energy_over_polarisations_eV": 0.17, "polarisation_of_plasmon_and_onset": "in the direction in which the crystal conducts best", "lowest_plasmon_eV": 1.68, "interband_onset_eV": 0.78, "width_of_clear_window_above_plasmon_eV": 3.16, "reflectance_percent": {"450 nm": 18, "550 nm": 21, "633 nm": 20, "650 nm": 20}, "permittivity_at_633_nm": {"ε1": 5.8, "ε2": 3.1}, "dip_in_reflectance": {"wavelength_nm": 500, "reflectance_percent": 11}, "interband_ε2": {"0.5 eV": 0.0, "0.75 eV": 0.65, "1 eV": 2.4, "1.25 eV": 1.4, "1.5 eV": 1.5, "2 eV": 3.2, "3 eV": 4.6, "5 eV": 1.4}, "colour_CIELAB": {"L*": 51, "a*": 4, "b*": 4, "C*": 6}, "sunlight_absorbed_by_an_opaque_piece_percent": 74, "daylight_through_a_10_nm_film_percent": 67, "width_of_hyperbolic_range_eV": 1.04, "absorption_of_a_small_sphere_in_water_um2_per_um3": {"400 to 700 nm": 8.7, "700 to 1350 nm": 13}, "mean_interband_ε2_from_800_to_2500_nm": 1.3}, "ground_state": {"method": "r²SCAN+rVV10", "program": "dft", "energy_above_hull_meV_per_atom": 92, "magnetic_order": "none"}, "notes_on_the_results": {"notes": ["The free electrons' plasma energy is 1.68 eV (2.9 along b, 0.6 perpendicular to the bc plane and 0.2 along c). The plasmon is given for light polarised in the direction in which the crystal conducts best. With the transitions between bands, the lowest plasmon lies at 1.68 eV, where that polarisation's ε₁ rises through zero and ε₂, with the free electrons' part, is 0.78.", "Up to 8 eV, the mean ε₂ of the transitions between bands has 5 peaks, of which the lowest in energy and the most prominent are 2.6 at 1.0 eV, 4.0 at 2.2 eV, 6.0 at 2.9 eV and 6.0 at 3.4 eV. For light polarised in the direction in which the crystal conducts best, the ε₂ of the transitions between bands first reaches 1 at 0.78 eV. It stays under 1 from the plasmon up to 4.84 eV, which is a clear window of 3.16 eV.", "At 633 nm, by axis, ε is 0.70 + 0.59i along b, 3.8 + 4.9i at 62° from a and 13 + 3.8i at 21° from c. Depending on the polarisation, the reflectance runs from 3 to 32%, a contrast of 29 points.", "Between 0.5 and 5 eV, a small sphere of it in water absorbs with its most prominent peak at 4.32 eV, where its cross-section for each volume is 133 μm² per μm³ and ε is −3.6 + 1.2i for the polarisation that absorbs most. The sphere's plasmon needs ε₁ near −3.5 and a small ε₂.", "From 0.3 eV, the lowest energy that is looked at, to 1.34 eV the crystal is hyperbolic: ε₁ is negative for one polarisation and positive for another, and in both larger in size than ε₂. The loss matters least at 0.64 eV, where ε is −15 + 3.1i along b and 9.5 + 0.09i at 9° from a. Its upper end is set by the negative ε₁, and just beyond it ε is −1.2 + 1.2i along b. The next widest such range is from 4.03 to 4.50 eV.", "r²SCAN+rVV10 puts the filled d bands of Ag too high, so any transitions from them begin too low, in a true metal by some tenths of an eV. Its free electrons move almost only along one direction. Such a metal often opens a gap by a Peierls distortion, which needs a larger cell or less symmetry than the relaxation allows.", "The remaining notes are on the crystal's structure and ground state.", "By the formula's charges, there are holes on its Ag or its anions, which r²SCAN+rVV10 may spread too far. So the real crystal may have moments or a gap, as most other salts with such holes do in our calculations."]}, "run_times": {"this_property": ["r²SCAN+rVV10 single point with independent-particle optics (9 atoms, 240 k-points, 131 bands, k·p interpolation between the k-points): 72 s on 16 vCPUs (Intel Xeon)."]}}